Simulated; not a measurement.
{"material": "amorphous Si₀.₆Hf₀.₄O₂ on Ga₂AsP", "family": "amorphous insulators on silicon, germanium and other cubic channels", "design": {"channel": "Ga2AsP", "host": "Si", "guest": "Hf", "share": 0.4, "nitrogen": 0}, "what": "one periodic stack of amorphous Si₀.₆Hf₀.₄O₂ and Ga₂AsP(001), with two interfaces", "formula": "Ga48Hf18As20O102P20Si27", "method": "A stack is periodic, with two abrupt interfaces on Ga₂AsP(001), and has no native oxide, interlayer, hydrogen or fixed charge. Both of the channel's faces end in Ga. The insulator has just enough extra anions to take the electrons of the faces' cut bonds. The channel is an unstrained, ordered cell of eight atoms, and not a random alloy. The insulator was melted and quenched between the faces by the learned potential PET-MAD, with every mass set to 25 u, under restraints that keep the channel whole, its back bonds free of anions, the anions apart and the film unpolarised. Then r²SCAN relaxed it for up to about eight steps at one k-point, with the channel's inner planes held, and lined up the two sides by the potentials at their atoms. The insulator's edges are medians over 6 cells of the glass alone, which PET-MAD quenched and r²SCAN relaxed. They are from PBE0 with 1/ε∞ of exact exchange, in one snapshot of PET-MAD's zero-point and 300 K vibrations. The channel's edges are HSE06's at r²SCAN's lattice, with the valence edge raised as spin–orbit coupling raises r²SCAN's. The code is our DFT code, but for the channel's lattice and spin–orbit shift and the glass's ε∞, which are VASP's.", "check_against_measurements": {"summary": "This method failed its check, against internal photoemission from one group on 12 channels and photoemission from seven groups on silicon. Between channels, a change in the insulator's conduction edge over the channel's valence edge was 0.68 eV off (root mean square), where 0.5 was allowed and predicting no change gives 0.70. A change of insulator was 0.69 eV off for electrons, against 0.64, and 0.87 for holes, against 0.92. Without silica, both were about twice as far off as predicting no change. Against internal photoemission, the conduction edges of insulators other than silica lay 0.5 eV too low on silicon, on average, and 0.5 eV too high on germanium. Barriers for holes were 0.7 eV too high on average, and Al₂O₃'s and HfO₂'s on silicon 0.9 to 2.3 eV too high. Nine of the alloy channels weren't compared, SiGe among them. The channel's gap, which the barrier for electrons subtracts, is unchecked, as are the density, the permittivity and the bonds.", "properties": {}}, "caveats": ["The potential feels no long-range field, and it sets where the ions near the interface end up, and so the interface's dipole. Melting eight pairs again in r²SCAN moved their mean barriers by up to 0.7 eV, and the standard errors leave that out.", "A stack has a gap if r²SCAN gives it over 0.3 eV at its one k-point. The others are averaged in, and the mean is unsound if they are the majority.", "By our own rule, a cell is partly crystallised if its cations' strongest Bragg peak is over half a perfect crystal's. Glassy ones have 0.15 to 0.4 of it, and some lie between.", "The hybrid's gaps of these glasses can miss those of real films by about 2 eV either way. Silica's is 9.9 eV against a measured 8.9 (Afanas'ev and Stesmans, 2000)."], "this_stack": {"electron_barrier_ev": 2.556, "hole_barrier_ev": 3.609, "r2scan_gap_at_one_k_point_ev": 2.061}, "mean_of_all_stacks": {"electron_barrier_ev": 2.679, "hole_barrier_ev": 3.487, "percent_with_a_gap": 100.0}, "partly_crystallised": false, "strongest_bragg_peak_of_the_cations": 0.18, "mean_atom_of_the_channel_faces": {"bonds_to_insulator_anions": 2.0, "bonds_to_insulator_cations": 0.125, "bonds_along_the_face": 0.0, "share_with_under_four_bonds": 0.0}, "largest_force_left_ev_angstrom": 0.12, "quench_ps": 13.8, "structure_from_learned_potential": {"lattice_angstrom": [[11.115, 0.0, 0.0], [0.0, 11.115, 0.0], [0.0, 0.0, 34.62]], "sites_fractional": [["Ga", 0.0352, 0.0312, 0.4096], ["Ga", 0.2605, 0.235, 0.4104], ["Ga", 0.9886, 0.4984, 0.3998], ["Ga", 0.2573, 0.7738, 0.3928], ["Ga", 0.5036, 0.9777, 0.4021], ["Ga", 0.7424, 0.2962, 0.4109], ["Ga", 0.5335, 0.5377, 0.3974], ["Ga", 0.743, 0.7504, 0.3865], ["P", 0.1333, 0.3741, 0.3684], ["As", 0.3854, 0.1251, 0.3644], ["P", 0.1193, 0.8916, 0.3607], ["As", 0.3751, 0.6269, 0.3594], ["P", 0.6297, 0.3876, 0.3606], ["As", 0.8702, 0.1373, 0.373], ["P", 0.6211, 0.8814, 0.3549], ["As", 0.8797, 0.6195, 0.3544], ["Ga", 0.0021, 0.2516, 0.3262], ["Ga", 0.2518, 0.0066, 0.3217], ["Ga", 0.0098, 0.7563, 0.3202], ["Ga", 0.2423, 0.4963, 0.3224], ["Ga", 0.5063, 0.2516, 0.3225], ["Ga", 0.753, 0.0121, 0.323], ["Ga", 0.5029, 0.7498, 0.3185], ["Ga", 0.7462, 0.4988, 0.3177], ["P", 0.125, 0.125, 0.2809], ["As", 0.375, 0.375, 0.2809], ["P", 0.125, 0.625, 0.2809], ["As", 0.375, 0.875, 0.2809], ["P", 0.625, 0.125, 0.2809], ["As", 0.875, 0.375, 0.2809], ["P", 0.625, 0.625, 0.2809], ["As", 0.875, 0.875, 0.2809], ["Ga", 0.0044, 0.0, 0.2408], ["Ga", 0.2456, 0.25, 0.2408], ["Ga", 0.0044, 0.5, 0.2408], ["Ga", 0.2456, 0.75, 0.2408], ["Ga", 0.5044, 0.0, 0.2408], ["Ga", 0.7456, 0.25, 0.2408], ["Ga", 0.5044, 0.5, 0.2408], ["Ga", 0.7456, 0.75, 0.2408], ["P", 0.125, 0.375, 0.2007], ["As", 0.375, 0.125, 0.2007], ["P", 0.125, 0.875, 0.2007], ["As", 0.375, 0.625, 0.2007], ["P", 0.625, 0.375, 0.2007], ["As", 0.875, 0.125, 0.2007], ["P", 0.625, 0.875, 0.2007], ["As", 0.875, 0.625, 0.2007], ["Ga", 0.0044, 0.25, 0.1605], ["Ga", 0.2456, 0.0, 0.1605], ["Ga", 0.0044, 0.75, 0.1605], ["Ga", 0.2456, 0.5, 0.1605], ["Ga", 0.5044, 0.25, 0.1605], ["Ga", 0.7456, 0.0, 0.1605], ["Ga", 0.5044, 0.75, 0.1605], ["Ga", 0.7456, 0.5, 0.1605], ["P", 0.125, 0.125, 0.1204], ["As", 0.375, 0.375, 0.1204], ["P", 0.125, 0.625, 0.1204], ["As", 0.375, 0.875, 0.1204], ["P", 0.625, 0.125, 0.1204], ["As", 0.875, 0.375, 0.1204], ["P", 0.625, 0.625, 0.1204], ["As", 0.875, 0.875, 0.1204], ["Ga", 0.0089, 0.9977, 0.0801], ["Ga", 0.2486, 0.2459, 0.0796], ["Ga", 0.0093, 0.4984, 0.0793], ["Ga", 0.2495, 0.742, 0.0792], ["Ga", 0.5071, 0.002, 0.082], ["Ga", 0.7465, 0.246, 0.08], ["Ga", 0.5062, 0.5021, 0.0801], ["Ga", 0.7532, 0.7374, 0.0817], ["P", 0.126, 0.3671, 0.038], ["As", 0.3926, 0.1322, 0.0397], ["P", 0.1378, 0.8776, 0.0405], ["As", 0.3742, 0.6098, 0.0362], ["P", 0.6319, 0.3804, 0.0409], ["As", 0.8653, 0.1075, 0.04], ["P", 0.6194, 0.8593, 0.0481], ["As", 0.882, 0.6195, 0.0379], ["Ga", 0.9892, 0.2434, 0.0032], ["Ga", 0.2939, 0.9764, 0.0048], ["Ga", 0.0066, 0.7629, 0.0019], ["Ga", 0.282, 0.4438, 0.9965], ["Ga", 0.5162, 0.266, 0.9978], ["Ga", 0.7535, 0.9395, 0.0059], ["Ga", 0.495, 0.7577, 0.0027], ["Ga", 0.7709, 0.4743, 0.9981], ["Si", 0.7878, 0.038, 0.6133], ["O", 0.8344, 0.1342, 0.9277], ["O", 0.5437, 0.436, 0.9081], ["Si", 0.4038, 0.1089, 0.8593], ["Si", 0.0766, 0.6679, 0.8614], ["Si", 0.2916, 0.928, 0.5861], ["O", 0.9014, 0.0057, 0.8709], ["Si", 0.6856, 0.463, 0.9079], ["Hf", 0.378, 0.3885, 0.9074], ["O", 0.8167, 0.2506, 0.5264], ["O", 0.3394, 0.4158, 0.7195], ["Hf", 0.2122, 0.3016, 0.7461], ["O", 0.2309, 0.8724, 0.8826], ["O", 0.5981, 0.6198, 0.5297], ["Si", 0.5001, 0.3514, 0.461], ["O", 0.6542, 0.979, 0.7728], ["Si", 0.8428, 0.1079, 0.5294], ["O", 0.2583, 0.1476, 0.7664], ["Hf", 0.3627, 0.8833, 0.9212], ["O", 0.5374, 0.4914, 0.7024], ["Si", 0.2848, 0.452, 0.6207], ["O", 0.1472, 0.1343, 0.4308], ["Hf", 0.4796, 0.3655, 0.5636], ["Si", 0.6607, 0.5809, 0.5702], ["O", 0.0036, 0.9433, 0.4542], ["Si", 0.334, 0.8177, 0.4611], ["Hf", 0.8478, 0.1753, 0.8631], ["O", 0.9597, 0.5802, 0.8631], ["O", 0.917, 0.3361, 0.5866], ["O", 0.0071, 0.8019, 0.5124], ["O", 0.2524, 0.0145, 0.9544], ["Si", 0.4446, 0.3842, 0.6876], ["O", 0.7163, 0.8228, 0.4821], ["O", 0.3062, 0.9127, 0.7697], ["O", 0.5809, 0.2033, 0.7668], ["Hf", 0.6726, 0.7741, 0.6488], ["O", 0.9944, 0.5866, 0.4483], ["O", 0.1837, 0.9723, 0.557], ["Hf", 0.0642, 0.0177, 0.6007], ["Si", 0.6185, 0.0996, 0.7975], ["O", 0.3849, 0.2468, 0.8744], ["O", 0.4281, 0.0323, 0.8969], ["O", 0.757, 0.3254, 0.9035], ["O", 0.1066, 0.9837, 0.8029], ["O", 0.7297, 0.1441, 0.8247], ["O", 0.1643, 0.25, 0.6948], ["Hf", 0.5598, 0.0422, 0.5735], ["O", 0.5995, 0.9997, 0.4439], ["O", 0.455, 0.7589, 0.4779], ["Si", 0.1988, 0.636, 0.9427], ["O", 0.7628, 0.4814, 0.5559], ["O", 0.7035, 0.8603, 0.7003], ["O", 0.377, 0.3078, 0.4405], ["O", 0.6335, 0.6616, 0.4154], ["Si", 0.1269, 0.0724, 0.9383], ["O", 0.7641, 0.0581, 0.5663], ["O", 0.6229, 0.2833, 0.447], ["Hf", 0.1017, 0.969, 0.8601], ["O", 0.1448, 0.6462, 0.9006], ["Hf", 0.8648, 0.9487, 0.9261], ["O", 0.4905, 0.3514, 0.5076], ["O", 0.3737, 0.8837, 0.419], ["Si", 0.6411, 0.8145, 0.9349], ["O", 0.7301, 0.5093, 0.9493], ["O", 0.497, 0.254, 0.697], ["O", 0.0566, 0.334, 0.7691], ["O", 0.2004, 0.9199, 0.6248], ["O", 0.5807, 0.4966, 0.7856], ["O", 0.2926, 0.8078, 0.698], ["Hf", 0.0971, 0.9455, 0.503], ["O", 0.0937, 0.6553, 0.9743], ["O", 0.6904, 0.9471, 0.9538], ["O", 0.9915, 0.2117, 0.8346], ["O", 0.8644, 0.4075, 0.4335], ["O", 0.3544, 0.8004, 0.5875], ["O", 0.8045, 0.17, 0.6305], ["Si", 0.6624, 0.9641, 0.4835], ["O", 0.2663, 0.9097, 0.4893], ["O", 0.1333, 0.1159, 0.8944], ["O", 0.9814, 0.0646, 0.5396], ["O", 0.8728, 0.3958, 0.8158], ["O", 0.1012, 0.1653, 0.625], ["O", 0.7675, 0.796, 0.908], ["Hf", 0.7587, 0.5126, 0.7901], ["O", 0.7518, 0.6392, 0.6702], ["O", 0.5023, 0.7419, 0.6537], ["O", 0.0839, 0.1734, 0.968], ["O", 0.1182, 0.4038, 0.8367], ["Hf", 0.333, 0.7524, 0.6445], ["O", 0.3114, 0.7226, 0.9474], ["O", 0.2943, 0.4617, 0.7884], ["O", 0.32, 0.4903, 0.8651], ["O", 0.1608, 0.3932, 0.6343], ["Si", 0.0994, 0.2796, 0.6547], ["O", 0.2468, 0.4937, 0.9462], ["O", 0.6514, 0.0828, 0.7053], ["O", 0.6613, 0.9675, 0.6209], ["O", 0.6363, 0.2225, 0.9635], ["Hf", 0.8267, 0.6914, 0.8606], ["O", 0.3981, 0.3888, 0.6442], ["Si", 0.373, 0.8362, 0.7359], ["Si", 0.8582, 0.3789, 0.5457], ["Hf", 0.6018, 0.662, 0.4763], ["Hf", 0.7254, 0.4805, 0.6919], ["O", 0.5748, 0.9826, 0.5205], ["Si", 0.2282, 0.4969, 0.8294], ["Si", 0.6287, 0.9529, 0.7258], ["O", 0.6219, 0.723, 0.9704], ["O", 0.5204, 0.4986, 0.4506], ["Si", 0.0079, 0.341, 0.813], ["O", 0.9065, 0.9578, 0.6194], ["Si", 0.2406, 0.0241, 0.7907], ["O", 0.7941, 0.6066, 0.4779], ["O", 0.6995, 0.6963, 0.5947], ["O", 0.5573, 0.2134, 0.578], ["O", 0.7865, 0.0428, 0.4918], ["O", 0.8839, 0.8608, 0.9821], ["Si", 0.7653, 0.2509, 0.946], ["O", 0.4876, 0.9164, 0.7236], ["O", 0.3139, 0.4137, 0.5768], ["Si", 0.6184, 0.2143, 0.7211], ["O", 0.4212, 0.8927, 0.983], ["O", 0.3902, 0.0322, 0.5879], ["O", 0.0383, 0.954, 0.935], ["O", 0.7197, 0.5512, 0.8732], ["O", 0.509, 0.0884, 0.8275], ["O", 0.286, 0.0578, 0.8351], ["O", 0.7195, 0.3124, 0.7166], ["O", 0.3932, 0.3414, 0.9708], ["O", 0.8615, 0.8169, 0.415], ["O", 0.1674, 0.6313, 0.8264], ["O", 0.7818, 0.6787, 0.8076], ["O", 0.9368, 0.436, 0.5096], ["O", 0.2354, 0.7251, 0.443], ["O", 0.0031, 0.7966, 0.8593], ["O", 0.9603, 0.3141, 0.6616], ["Hf", 0.4376, 0.5343, 0.7572], ["Si", 0.8933, 0.5011, 0.4702], ["O", 0.4136, 0.7053, 0.7541], ["Si", 0.8551, 0.3084, 0.6293], ["O", 0.8157, 0.5243, 0.7389], ["O", 0.2783, 0.5907, 0.6333], ["O", 0.8552, 0.3231, 0.9769], ["Hf", 0.8958, 0.7711, 0.467], ["O", 0.5607, 0.4952, 0.5903], ["O", 0.5277, 0.817, 0.9076], ["O", 0.7547, 0.4021, 0.6407]]}, "structure_after_r2scan": {"lattice_angstrom": [[11.115, 0.0, 0.0], [0.0, 11.115, 0.0], [0.0, 0.0, 34.62]], "sites_fractional": [["Ga", 0.0326, 0.0331, 0.408], ["Ga", 0.2568, 0.2388, 0.4094], ["Ga", 0.9851, 0.498, 0.4], ["Ga", 0.2563, 0.7769, 0.3923], ["Ga", 0.5014, 0.979, 0.4015], ["Ga", 0.7376, 0.2981, 0.4116], ["Ga", 0.5302, 0.5416, 0.3986], ["Ga", 0.7395, 0.7502, 0.3866], ["P", 0.1308, 0.3761, 0.3681], ["As", 0.3833, 0.1265, 0.3642], ["P", 0.1179, 0.8929, 0.3602], ["As", 0.3733, 0.6285, 0.3596], ["P", 0.6257, 0.39, 0.3612], ["As", 0.8668, 0.1398, 0.3728], ["P", 0.6193, 0.882, 0.3546], ["As", 0.8772, 0.619, 0.3547], ["Ga", 0.001, 0.2516, 0.3261], ["Ga", 0.2516, 0.0068, 0.3215], ["Ga", 0.0089, 0.7554, 0.3204], ["Ga", 0.2418, 0.497, 0.3222], ["Ga", 0.5059, 0.2517, 0.3225], ["Ga", 0.7526, 0.0123, 0.3229], ["Ga", 0.5026, 0.7491, 0.3185], ["Ga", 0.7445, 0.4975, 0.3179], ["P", 0.125, 0.125, 0.2809], ["As", 0.375, 0.375, 0.2809], ["P", 0.125, 0.625, 0.2809], ["As", 0.375, 0.875, 0.2809], ["P", 0.625, 0.125, 0.2809], ["As", 0.875, 0.375, 0.2809], ["P", 0.625, 0.625, 0.2809], ["As", 0.875, 0.875, 0.2809], ["Ga", 0.0044, 0.0, 0.2408], ["Ga", 0.2456, 0.25, 0.2408], ["Ga", 0.0044, 0.5, 0.2408], ["Ga", 0.2456, 0.75, 0.2408], ["Ga", 0.5044, 0.0, 0.2408], ["Ga", 0.7456, 0.25, 0.2408], ["Ga", 0.5044, 0.5, 0.2408], ["Ga", 0.7456, 0.75, 0.2408], ["P", 0.125, 0.375, 0.2007], ["As", 0.375, 0.125, 0.2007], ["P", 0.125, 0.875, 0.2007], ["As", 0.375, 0.625, 0.2007], ["P", 0.625, 0.375, 0.2007], ["As", 0.875, 0.125, 0.2007], ["P", 0.625, 0.875, 0.2007], ["As", 0.875, 0.625, 0.2007], ["Ga", 0.0044, 0.25, 0.1605], ["Ga", 0.2456, 0.0, 0.1605], ["Ga", 0.0044, 0.75, 0.1605], ["Ga", 0.2456, 0.5, 0.1605], ["Ga", 0.5044, 0.25, 0.1605], ["Ga", 0.7456, 0.0, 0.1605], ["Ga", 0.5044, 0.75, 0.1605], ["Ga", 0.7456, 0.5, 0.1605], ["P", 0.125, 0.125, 0.1204], ["As", 0.375, 0.375, 0.1204], ["P", 0.125, 0.625, 0.1204], ["As", 0.375, 0.875, 0.1204], ["P", 0.625, 0.125, 0.1204], ["As", 0.875, 0.375, 0.1204], ["P", 0.625, 0.625, 0.1204], ["As", 0.875, 0.875, 0.1204], ["Ga", 0.006, 0.0002, 0.0799], ["Ga", 0.2467, 0.2456, 0.0794], ["Ga", 0.0064, 0.4999, 0.0792], ["Ga", 0.2468, 0.7435, 0.0789], ["Ga", 0.5041, 0.0042, 0.0821], ["Ga", 0.7454, 0.2465, 0.0795], ["Ga", 0.5045, 0.5033, 0.0799], ["Ga", 0.7506, 0.7387, 0.0813], ["P", 0.1202, 0.3657, 0.0385], ["As", 0.3873, 0.1291, 0.0385], ["P", 0.1325, 0.8791, 0.0403], ["As", 0.3688, 0.6085, 0.036], ["P", 0.6295, 0.3816, 0.0404], ["As", 0.8605, 0.1062, 0.0385], ["P", 0.6138, 0.8601, 0.048], ["As", 0.8761, 0.6182, 0.037], ["Ga", 0.9845, 0.2433, 0.0022], ["Ga", 0.2862, 0.9743, 0.0028], ["Ga", 0.0012, 0.7627, 0.0021], ["Ga", 0.2724, 0.4439, 0.9971], ["Ga", 0.5106, 0.2659, 0.9987], ["Ga", 0.7472, 0.9373, 0.005], ["Ga", 0.4907, 0.756, 0.0031], ["Ga", 0.7644, 0.4754, 0.9957], ["Si", 0.7734, 0.055, 0.6129], ["O", 0.8248, 0.1318, 0.9275], ["O", 0.531, 0.4298, 0.907], ["Si", 0.3856, 0.1049, 0.8574], ["Si", 0.0529, 0.6593, 0.862], ["Si", 0.2705, 0.9007, 0.583], ["O", 0.8884, 0.0016, 0.8713], ["Si", 0.6727, 0.4577, 0.9063], ["Hf", 0.3656, 0.3794, 0.9101], ["O", 0.8103, 0.259, 0.5266], ["O", 0.2829, 0.4442, 0.7213], ["Hf", 0.1854, 0.3021, 0.7479], ["O", 0.2096, 0.8671, 0.8825], ["O", 0.5966, 0.6308, 0.5324], ["Si", 0.4942, 0.3568, 0.4612], ["O", 0.6346, 0.983, 0.7718], ["Si", 0.8362, 0.1158, 0.529], ["O", 0.2225, 0.147, 0.7684], ["Hf", 0.3494, 0.8745, 0.9188], ["O", 0.4956, 0.4863, 0.7118], ["Si", 0.2739, 0.4491, 0.6257], ["O", 0.1438, 0.137, 0.4293], ["Hf", 0.4649, 0.3647, 0.5635], ["Si", 0.656, 0.5817, 0.5724], ["O", 0.9992, 0.9457, 0.4522], ["Si", 0.3293, 0.821, 0.461], ["Hf", 0.8334, 0.1746, 0.8628], ["O", 0.9337, 0.5746, 0.8579], ["O", 0.9104, 0.342, 0.5876], ["O", 0.0006, 0.8083, 0.5112], ["O", 0.2456, 0.0114, 0.9519], ["Si", 0.3953, 0.3886, 0.6965], ["O", 0.7148, 0.8268, 0.4805], ["O", 0.3053, 0.9256, 0.7682], ["O", 0.5986, 0.214, 0.7665], ["Hf", 0.644, 0.7799, 0.6511], ["O", 0.989, 0.5897, 0.4482], ["O", 0.1692, 0.9674, 0.5564], ["Hf", 0.0606, 0.0272, 0.6005], ["Si", 0.6038, 0.1029, 0.7973], ["O", 0.3684, 0.2361, 0.8778], ["O", 0.4218, 0.0145, 0.8905], ["O", 0.7448, 0.3211, 0.903], ["O", 0.0937, 0.9617, 0.8018], ["O", 0.7061, 0.1284, 0.8295], ["O", 0.1517, 0.2473, 0.6955], ["Hf", 0.5502, 0.0348, 0.5715], ["O", 0.6033, 0.0056, 0.4415], ["O", 0.4505, 0.7632, 0.4782], ["Si", 0.1848, 0.6269, 0.9415], ["O", 0.7632, 0.4912, 0.5566], ["O", 0.6925, 0.8887, 0.6968], ["O", 0.3737, 0.3139, 0.4389], ["O", 0.6287, 0.6661, 0.4163], ["Si", 0.1174, 0.0708, 0.9377], ["O", 0.7547, 0.066, 0.5651], ["O", 0.6186, 0.2895, 0.448], ["Hf", 0.0837, 0.9656, 0.8592], ["O", 0.1004, 0.6328, 0.9043], ["Hf", 0.8538, 0.9452, 0.9258], ["O", 0.4777, 0.3549, 0.5077], ["O", 0.3707, 0.8868, 0.4188], ["Si", 0.6322, 0.8088, 0.9347], ["O", 0.7213, 0.5095, 0.9465], ["O", 0.4142, 0.2616, 0.7194], ["O", 0.0267, 0.3344, 0.7699], ["O", 0.1907, 0.9199, 0.6249], ["O", 0.5445, 0.487, 0.7946], ["O", 0.2762, 0.7965, 0.7021], ["Hf", 0.0887, 0.9522, 0.5016], ["O", 0.1007, 0.6562, 0.9783], ["O", 0.6801, 0.9427, 0.9531], ["O", 0.9787, 0.1859, 0.8314], ["O", 0.8617, 0.4088, 0.4337], ["O", 0.2922, 0.7613, 0.5855], ["O", 0.7679, 0.1921, 0.6272], ["Si", 0.6632, 0.9686, 0.4816], ["O", 0.2583, 0.9139, 0.4882], ["O", 0.1171, 0.1129, 0.8937], ["O", 0.9751, 0.0741, 0.539], ["O", 0.8422, 0.3604, 0.8226], ["O", 0.1168, 0.1721, 0.6223], ["O", 0.7559, 0.7898, 0.9069], ["Hf", 0.7209, 0.4895, 0.7988], ["O", 0.6637, 0.6379, 0.681], ["O", 0.4716, 0.7872, 0.646], ["O", 0.0844, 0.1755, 0.9678], ["O", 0.086, 0.3896, 0.8402], ["Hf", 0.3029, 0.7555, 0.6464], ["O", 0.3025, 0.7065, 0.938], ["O", 0.2668, 0.435, 0.7935], ["O", 0.2924, 0.4753, 0.869], ["O", 0.1418, 0.4011, 0.6368], ["Si", 0.0927, 0.2767, 0.6546], ["O", 0.2304, 0.4841, 0.9466], ["O", 0.5459, 0.069, 0.7083], ["O", 0.653, 0.9741, 0.6193], ["O", 0.6285, 0.2215, 0.9638], ["Hf", 0.8058, 0.6907, 0.8572], ["O", 0.376, 0.3733, 0.6511], ["Si", 0.3531, 0.8173, 0.7411], ["Si", 0.8549, 0.3857, 0.5464], ["Hf", 0.5981, 0.6672, 0.4779], ["Hf", 0.6845, 0.4689, 0.6949], ["O", 0.5734, 0.9844, 0.5179], ["Si", 0.2, 0.478, 0.8337], ["Si", 0.598, 0.944, 0.7269], ["O", 0.6169, 0.7191, 0.9709], ["O", 0.5164, 0.504, 0.4519], ["Si", 0.9833, 0.3225, 0.8142], ["O", 0.9, 0.99, 0.621], ["Si", 0.2213, 0.0201, 0.7906], ["O", 0.788, 0.6076, 0.4777], ["O", 0.6917, 0.6909, 0.6006], ["O", 0.5208, 0.2037, 0.5769], ["O", 0.7846, 0.0505, 0.4907], ["O", 0.8742, 0.8542, 0.9814], ["Si", 0.7569, 0.2488, 0.9459], ["O", 0.4915, 0.8462, 0.7307], ["O", 0.3054, 0.4161, 0.5816], ["Si", 0.5532, 0.2069, 0.7217], ["O", 0.4049, 0.8799, 0.9808], ["O", 0.3897, 0.9797, 0.5824], ["O", 0.0258, 0.955, 0.9372], ["O", 0.7031, 0.5402, 0.8692], ["O", 0.4792, 0.1047, 0.821], ["O", 0.2635, 0.0558, 0.8351], ["O", 0.6304, 0.2935, 0.695], ["O", 0.386, 0.3415, 0.972], ["O", 0.8598, 0.8184, 0.4137], ["O", 0.1496, 0.6163, 0.8295], ["O", 0.7535, 0.662, 0.8054], ["O", 0.9341, 0.441, 0.51], ["O", 0.2334, 0.7265, 0.4423], ["O", 0.9834, 0.7898, 0.8584], ["O", 0.9503, 0.2869, 0.6608], ["Hf", 0.4025, 0.5261, 0.7645], ["Si", 0.8885, 0.5037, 0.4704], ["O", 0.3593, 0.6917, 0.7658], ["Si", 0.8454, 0.3175, 0.6302], ["O", 0.7632, 0.4732, 0.7452], ["O", 0.2819, 0.584, 0.6414], ["O", 0.8485, 0.3232, 0.9755], ["Hf", 0.8946, 0.7713, 0.4655], ["O", 0.5598, 0.4855, 0.59], ["O", 0.5179, 0.8081, 0.9078], ["O", 0.7721, 0.4297, 0.6457]]}, "definitions": "The barrier for holes is the channel's valence edge less the insulator's, and that for electrons is the insulator's conduction edge less the channel's. By our own rule, the glass's valence edge passes over one filled level for every 20 anions, which in oxides usually puts it 0.2 to 0.7 eV under the highest, and with nitrogen can put it further. Its conduction edge passes over up to as many empty levels that are spread over fewer than ten atoms.", "run_times": ["r²SCAN and HSE06 on the channel's crystal in our DFT code (8 atoms): 49 s on 16 vCPUs (AMD EPYC).", "melt, quench and vibrations of the glass with PET-MAD, 6 runs (105 atoms): 2,410 to 2,754 s each on 4 vCPUs (AMD EPYC).", "r²SCAN relaxation of the glass in our DFT code, 6 runs (105 atoms): 123 to 707 s each on 16 vCPUs (AMD EPYC, Intel Xeon).", "levels of the glass in our DFT code, once with HSE06 and twice with dielectric-dependent PBE0, 6 runs (105 atoms): 325 to 522 s each on 16 vCPUs (AMD EPYC).", "melt and quench of the insulator on the channel with PET-MAD, 10 runs (235 atoms): 543 to 1,776 s each on 16 vCPUs (AMD EPYC, Intel Xeon).", "r²SCAN relaxation of the stack in our DFT code, 10 runs (235 atoms): 222 to 761 s each on 16 vCPUs (AMD EPYC, Intel Xeon)."]}